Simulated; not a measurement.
{"formula": "Nb6MoRh", "space_group": "Pm-3", "property": "orbital make-up of the electronic states", "method": {"name": "r²SCAN, with Löwdin's projections of the states", "program": "our DFT code", "known_error": "In our tests on 61 crystals, our DFT code and VASP agreed within 0.05 eV on a centre and 1 point on a share nine times in ten, but another choice of orbitals often changes a share by 10 to 60% of itself, and typically moves a centre by 0.1 eV, or by 0.3 for an early metal's d and 0.7 for a metal's p."}, "notes": ["Our DFT code projects the states on free atoms' orbitals, made orthogonal by Löwdin's method, and our own script averages over energy, so counts and shares are approximate.", "A shell's centre is the mean energy of the middle 80% of its filled states, over all its element's atoms, and its marks are the means around their 10% and 90% points. Its count includes its share of the bonds, so a formally empty shell has one too.", "Energies are from the Fermi level, and states are counted down to −12 eV, or −17 for Nb 4d and Mo 4d. A shell may have gaps between its marks, so its centre is a mean and needn't be a level. Weight in a distant band can pull a mark far out, and the centre too.", "Densities of states are of both spins, and are converged to about 5%, except beside narrow peaks and in dips. Those at the Fermi level are averaged over about 0.1 eV, so beside a steep edge they take in its tail.", "The rest of the states lies in shells that aren't named, such as most elements' outer s, or in no orbital, as between the atoms. Most metals' empty p shells aren't projected on, so their neighbours' counts and shares take in part of that weight."], "values": {"filled_shells": {"Nb 4d": {"electrons_per_atom": 4.2, "centre_eV": -2.03, "lower_mark_eV": -3.9, "upper_mark_eV": -0.5}, "Mo 4d": {"electrons_per_atom": 5.2, "centre_eV": -1.92, "lower_mark_eV": -3.6, "upper_mark_eV": -0.4}, "Rh 4d": {"electrons_per_atom": 8.1, "centre_eV": -3.09, "lower_mark_eV": -4.1, "upper_mark_eV": -1.5}}, "states_at_the_fermi_level_per_eV_per_atom": 0.81, "mean_states_per_eV_per_atom_in_ranges_from_the_fermi_level": {"−1.5 to 0 eV": 1.14, "−0.3 to 0 eV": 0.9, "0 to 0.3 eV": 0.95, "0 to 1.5 eV": 0.78}, "shares_at_the_fermi_level_percent": {"Nb 4d": 68, "Mo 4d": 13, "Rh 4d": 6, "the rest": 13}, "states_at_the_fermi_level_per_eV_per_atom_of_its_element": {"Nb 4d": 0.73, "Mo 4d": 0.82, "Rh 4d": 0.38}}, "structure": {"cell": {"a": 5.179}, "sites": [["Nb", "6f", 0.2496, 0, 0.5], ["Mo", "1a", 0, 0, 0], ["Rh", "1b", 0.5, 0.5, 0.5]], "relaxed_in": "r²SCAN", "starting_structure": "a calculated one from the Alexandria database"}, "ground_state": {"method": "r²SCAN", "program": "our DFT code", "energy_above_hull_meV_per_atom": 57, "magnetic_order": "none"}, "notes_on_the_results": {"notes": ["Within 1.5 eV of the Fermi level the density of states, per eV and atom and averaged over about 0.1 eV, is highest (1.44) at −0.70 eV. Within 1.5 eV of the Fermi level it is lowest (0.66) at +0.65 eV."]}, "run_times": {"this_property": ["Our DFT code, r²SCAN single point with density of states (8 atoms, 7×7×7 k-mesh, 13×13×13 k-mesh for the density of states): 37 s on 4 vCPUs (Intel Xeon)."]}}